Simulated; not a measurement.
{"formula": "Zr2SnC", "space_group": "P6_3/mmc", "property": "Bader charges", "method": {"name": "r²SCAN, with Bader's analysis of the density", "program": "our DFT code", "known_error": "In our tests on over 100 crystals, our DFT code's and VASP's mean charges of an element differed by 0.01 e in the median, and by about 0.3 e at most, in perchlorates, where our DFT code's match a calculation with all the electrons."}, "notes": ["A Bader charge is not an oxidation state: in a salt it's usually smaller, and in an alloy it also counts how the atoms share the space.", "Our own script averages the atoms' charges, and gives any maximum of the density on a bond between two like atoms of a non-metal or metalloid to those atoms.", "Electrons between the atoms, as in an electride, count as an atom's unless the density has a maximum there.", "The values leave out spin–orbit coupling."], "structure": {"cell": {"a": 3.375, "c": 14.659}, "sites": [["Zr", "4f", "1/3", "2/3", 0.5851], ["Sn", "2c", "1/3", "2/3", 0.25], ["C", "2a", 0, 0, 0]], "relaxed_in": "r²SCAN", "starting_structure": "a calculated one from the Materials Project"}, "values": {"mean_charges_e": {"Zr": 1.61, "Sn": -1.0, "C": -2.21}, "mean_basin_volumes_Å3": {"Zr": 14.2, "Sn": 28.9, "C": 15.0}}, "ground_state": {"method": "r²SCAN", "program": "our DFT code", "energy_above_hull_meV_per_atom": 0, "magnetic_order": "none"}, "run_times": {"this_property": ["Our DFT code, r²SCAN single point with Bader charges (8 atoms, 900 k-points): 12 s on 4 vCPUs (AMD EPYC)."]}}